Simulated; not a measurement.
{"material": "amorphous Lu₂O₃ on monolayer WSe₂", "family": "amorphous insulators on monolayer channels", "design": {"channel": "WSe2", "host": "Lu", "guest": null, "share": 0.2, "nitrogen": 0}, "what": "one periodic stack of amorphous Lu₂O₃ and monolayer WSe₂, with two interfaces", "formula": "Lu48W12H8O76Se24", "method": "A stack is periodic, with one perfect trigonal prismatic sheet of 12 formula units between the two faces of a film of the insulator. The film was melted and quenched alone by the learned potential PET-MAD, with every mass set to 25 u, and four hydrogens on each face, which extra anions balance (two H₂O in an oxide). Restraints kept it within 21 Å, the anions apart, and each hydrogen on an anion near its face. That potential, with D3's dispersion, laid the sheet on the film and set the stack's height. Then r²SCAN+rVV10 relaxed its atoms for up to about eight steps at Γ, and r²SCAN at one other k-point lined up the sheet and the film's middle by the potentials at their atoms. The insulator's edges are medians over 6 cells of the glass alone, which PET-MAD quenched and r²SCAN relaxed. They are from PBE0 with 1/ε∞ of exact exchange, in one snapshot of PET-MAD's zero-point and 300 K vibrations. The sheet is cut from the 2H crystal, as r²SCAN+rVV10 relaxes that. Its edges are the free sheet's in HSE06, each moved as spin–orbit coupling moves r²SCAN's. The code is our DFT code, but for the crystal, the spin–orbit shifts and the glass's ε∞, which are VASP's.", "check_against_measurements": {"summary": "This method failed its check, against 20 barriers for holes by photoemission on MoS₂ and WS₂ of one or more layers. A change of insulator was 1.31 eV off (root mean square), where 0.5 was allowed and predicting no change gives 1.28. The values were 1.0 eV off, and the worst, one each of TiO₂ and ZnO, 2.5 eV. Three changes of channel on silica were 0.95 eV off, against 0.57. Six conduction edges by internal photoemission were from 0.4 eV too low to 1.4 eV too high. These figures are from before hydrogen was tethered to the anions in the melt. The channel's gap, which the barrier for electrons subtracts, is unchecked, as are the density, the permittivity and the bonds.", "properties": {}}, "caveats": ["The barriers rest on the dipoles of the film's faces, which the potential and the assumed amount of hydrogen set, and the standard errors leave that out. The potential feels no long-range field, and nothing keeps a film unpolarised. So a stack's barriers are for the film's middle, between faces whose own can differ by 2 eV. An insulator that is grown on a sheet may meet it quite differently, and its screening of the sheet's gap isn't included.", "A stack has a gap if r²SCAN gives it over 0.3 eV at its one k-point. The others are averaged in, and the mean is unsound if they are the majority.", "By our own rule, a cell is partly crystallised if its cations' strongest Bragg peak is over half a perfect crystal's. Glassy ones have 0.15 to 0.4 of it, and some lie between.", "The hybrid's gaps of these glasses can miss those of real films by about 2 eV either way. Silica's is 9.9 eV against a measured 8.9 (Afanas'ev and Stesmans, 2000).", "The quick quench leaves defects in some films, such as molecules of water, or silicon with under four anions."], "this_stack": {"electron_barrier_ev": 2.221, "hole_barrier_ev": 1.511, "r2scan_gap_at_one_k_point_ev": 1.873}, "mean_of_all_stacks": {"electron_barrier_ev": 2.285, "hole_barrier_ev": 1.447, "percent_with_a_gap": 100.0}, "partly_crystallised": false, "strongest_bragg_peak_of_the_cations": 0.272, "closest_pair_across_without_hydrogen": {"atoms": "Se–O", "angstrom": 2.91}, "hydrogens_on_no_anion": 0, "oxygens_with_two_or_more_hydrogens": 0, "quench_ps": 15.0, "structure_from_learned_potential": {"lattice_angstrom": [[11.424, 0.0, 0.0], [-5.712, 9.894, 0.0], [0.0, 0.0, 23.426]], "sites_fractional": [["W", 0.1669, 0.6976, 0.0627], ["Se", 0.8331, 0.363, 0.9915], ["Se", 0.8351, 0.3618, 0.1341], ["W", 0.3343, 0.0284, 0.0641], ["Se", 0.9988, 0.6958, 0.9928], ["Se", 0.0012, 0.694, 0.1358], ["W", 0.1668, 0.1967, 0.0639], ["Se", 0.8336, 0.8607, 0.9936], ["Se", 0.8332, 0.8632, 0.1358], ["W", 0.3343, 0.5278, 0.0624], ["Se", 0.0003, 0.1941, 0.9916], ["Se", 0.0005, 0.1989, 0.1335], ["W", 0.5002, 0.862, 0.0634], ["Se", 0.1689, 0.5308, 0.991], ["Se", 0.167, 0.5301, 0.131], ["W", 0.5013, 0.364, 0.0638], ["Se", 0.1639, 0.0256, 0.9954], ["Se", 0.1678, 0.0288, 0.1342], ["W", 0.6685, 0.6944, 0.0653], ["Se", 0.3336, 0.3607, 0.9922], ["Se", 0.3336, 0.3632, 0.135], ["W", 0.8338, 0.029, 0.0637], ["Se", 0.5047, 0.6947, 0.9937], ["Se", 0.4982, 0.6939, 0.1349], ["W", 0.6685, 0.1962, 0.0631], ["Se", 0.3342, 0.8643, 0.9927], ["Se", 0.3341, 0.8618, 0.1348], ["W", 0.8344, 0.5292, 0.0641], ["Se", 0.5004, 0.1959, 0.9931], ["Se", 0.5016, 0.1962, 0.1335], ["W", 0.9978, 0.8589, 0.0652], ["Se", 0.6683, 0.5296, 0.9931], ["Se", 0.6684, 0.5284, 0.1355], ["W", 1.0, 0.3625, 0.0616], ["Se", 0.667, 0.0283, 0.9923], ["Se", 0.6668, 0.0287, 0.134], ["Lu", 0.4056, 0.9934, 0.3236], ["O", 0.0139, 0.1023, 0.3519], ["O", 0.3497, 0.6328, 0.6714], ["O", 0.7041, 0.7459, 0.8099], ["Lu", 0.9651, 0.5411, 0.7876], ["O", 0.2453, 0.7996, 0.6335], ["Lu", 0.227, 0.6064, 0.59], ["O", 0.1989, 0.8437, 0.2972], ["O", 0.463, 0.8897, 0.3808], ["Lu", 0.6314, 0.0872, 0.6334], ["O", 0.0285, 0.3708, 0.3565], ["Lu", 0.0959, 0.0805, 0.7061], ["O", 0.3071, 0.2652, 0.5247], ["O", 0.1458, 0.4905, 0.2509], ["O", 0.8824, 0.7819, 0.478], ["Lu", 0.909, 0.9504, 0.4271], ["O", 0.173, 0.6268, 0.7571], ["O", 0.2277, 0.4875, 0.4401], ["Lu", 0.9043, 0.4384, 0.5638], ["O", 0.4848, 0.1756, 0.4776], ["Lu", 0.1017, 0.9612, 0.3202], ["Lu", 0.6784, 0.2161, 0.7606], ["O", 0.5102, 0.1469, 0.8286], ["O", 0.4978, 0.7945, 0.7808], ["O", 0.2066, 0.7164, 0.5156], ["O", 0.6205, 0.1794, 0.3697], ["O", 0.5403, 0.5752, 0.3083], ["Lu", 0.5496, 0.7537, 0.3544], ["Lu", 0.3459, 0.9266, 0.5532], ["Lu", 0.0618, 0.7702, 0.467], ["Lu", 0.6395, 0.042, 0.4297], ["Lu", 0.5263, 0.6281, 0.6374], ["O", 0.5324, 0.0239, 0.7183], ["O", 0.3073, 0.1623, 0.8801], ["O", 0.9827, 0.1326, 0.5957], ["O", 0.6988, 0.7613, 0.6888], ["O", 0.3334, 0.6554, 0.3316], ["O", 0.5131, 0.4837, 0.8567], ["O", 0.0042, 0.9251, 0.634], ["O", 0.796, 0.0554, 0.6841], ["O", 0.5037, 0.6831, 0.4426], ["O", 0.8864, 0.6342, 0.7244], ["O", 0.4692, 0.1072, 0.6006], ["Lu", 0.7414, 0.4679, 0.6608], ["O", 0.3084, 0.5345, 0.8272], ["Lu", 0.4164, 0.2936, 0.6998], ["O", 0.8113, 0.5791, 0.8303], ["O", 0.7031, 0.3944, 0.5714], ["Lu", 0.7653, 0.6108, 0.5309], ["O", 0.0349, 0.0657, 0.2499], ["Lu", 0.8297, 0.9838, 0.2958], ["O", 0.7331, 0.9431, 0.3783], ["O", 0.3249, 0.1198, 0.3459], ["O", 0.6138, 0.3642, 0.7394], ["Lu", 0.0121, 0.4562, 0.4373], ["O", 0.6488, 0.445, 0.3741], ["O", 0.0486, 0.4044, 0.5212], ["Lu", 0.2471, 0.6801, 0.8468], ["O", 0.44, 0.7933, 0.8925], ["Lu", 0.1509, 0.2938, 0.3954], ["Lu", 0.7393, 0.2826, 0.2988], ["O", 0.0609, 0.8617, 0.8573], ["Lu", 0.5842, 0.8049, 0.5221], ["O", 0.6115, 0.3761, 0.2657], ["O", 0.198, 0.9673, 0.5191], ["O", 0.1194, 0.6631, 0.4029], ["Lu", 0.9156, 0.1844, 0.5161], ["Lu", 0.2438, 0.4883, 0.737], ["O", 0.348, 0.3258, 0.413], ["Lu", 0.7053, 0.9032, 0.7514], ["O", 0.5911, 0.8885, 0.6066], ["Lu", 0.8066, 0.9144, 0.6225], ["O", 0.4039, 0.6009, 0.5571], ["Lu", 0.5126, 0.6726, 0.8548], ["O", 0.0539, 0.6222, 0.8656], ["O", 0.262, 0.3514, 0.3045], ["O", 0.0487, 0.4724, 0.6346], ["O", 0.5527, 0.0912, 0.2581], ["O", 0.7667, 0.9801, 0.4907], ["O", 0.7245, 0.0647, 0.8112], ["O", 0.8883, 0.3355, 0.7847], ["O", 0.0608, 0.1393, 0.4689], ["O", 0.4219, 0.4609, 0.7403], ["O", 0.5416, 0.4441, 0.6354], ["Lu", 0.5199, 0.9602, 0.8386], ["Lu", 0.7537, 0.5903, 0.3121], ["Lu", 0.4914, 0.286, 0.5593], ["O", 0.3202, 0.8747, 0.8042], ["Lu", 0.0506, 0.2862, 0.2767], ["Lu", 0.6685, 0.3435, 0.4447], ["Lu", 0.3962, 0.4731, 0.4828], ["O", 0.4758, 0.903, 0.4934], ["O", 0.8376, 0.1725, 0.2728], ["O", 0.6909, 0.7261, 0.573], ["Lu", 0.2463, 0.0082, 0.8128], ["O", 0.9036, 0.6219, 0.6027], ["Lu", 0.4468, 0.3479, 0.3338], ["O", 0.8885, 0.5331, 0.4806], ["Lu", 0.9409, 0.261, 0.6565], ["Lu", 0.6267, 0.535, 0.7836], ["O", 0.873, 0.8131, 0.3237], ["Lu", 0.3503, 0.545, 0.2671], ["Lu", 0.1134, 0.6207, 0.3109], ["O", 0.1073, 0.2669, 0.8563], ["O", 0.8903, 0.5133, 0.304], ["O", 0.9297, 0.994, 0.771], ["Lu", 0.3212, 0.712, 0.4357], ["Lu", 0.3594, 0.8146, 0.7164], ["O", 0.8097, 0.2564, 0.4549], ["Lu", 0.1415, 0.1002, 0.5678], ["O", 0.5805, 0.4613, 0.4942], ["O", 0.8076, 0.2185, 0.5809], ["O", 0.6159, 0.8499, 0.2673], ["O", 0.1047, 0.9355, 0.4098], ["Lu", 0.9511, 0.1901, 0.8022], ["O", 0.7631, 0.2935, 0.6775], ["O", 0.2564, 0.1781, 0.6432], ["O", 0.0854, 0.2755, 0.7233], ["Lu", 0.3042, 0.3307, 0.8361], ["Lu", 0.2863, 0.1252, 0.4469], ["O", 0.2713, 0.1809, 0.7659], ["O", 0.1093, 0.9051, 0.7384], ["Lu", 0.0445, 0.7707, 0.6606], ["Lu", 0.9167, 0.804, 0.7895], ["H", 0.5341, 0.0958, 0.2184], ["H", 0.0431, 0.0473, 0.2105], ["H", 0.5888, 0.9131, 0.254], ["H", 0.5921, 0.3694, 0.2254], ["H", 0.2533, 0.1341, 0.9143], ["H", 0.0593, 0.7766, 0.869], ["H", 0.4994, 0.2002, 0.8577], ["H", 0.8135, 0.5759, 0.8712]]}, "structure_after_r2scan": {"lattice_angstrom": [[11.424, 0.0, 0.0], [-5.712, 9.894, 0.0], [0.0, 0.0, 23.426]], "sites_fractional": [["W", 0.0836, 0.6287, 0.0599], ["Se", 0.7498, 0.2954, 0.9889], ["Se", 0.7537, 0.2974, 0.1321], ["W", 0.2514, 0.9616, 0.0602], ["Se", 0.9173, 0.6287, 0.9885], ["Se", 0.9179, 0.6298, 0.1318], ["W", 0.0837, 0.1296, 0.0605], ["Se", 0.7492, 0.7949, 0.9885], ["Se", 0.7524, 0.7964, 0.1323], ["W", 0.2484, 0.4616, 0.0617], ["Se", 0.9177, 0.1281, 0.9881], ["Se", 0.9168, 0.1294, 0.1315], ["W", 0.4169, 0.7958, 0.0609], ["Se", 0.0845, 0.4622, 0.988], ["Se", 0.08, 0.4609, 0.1313], ["W", 0.4172, 0.2959, 0.061], ["Se", 0.0841, 0.9627, 0.9895], ["Se", 0.0835, 0.9598, 0.1305], ["W", 0.5852, 0.6291, 0.0613], ["Se", 0.2512, 0.2983, 0.9903], ["Se", 0.25, 0.2959, 0.1327], ["W", 0.7514, 0.9624, 0.0605], ["Se", 0.4167, 0.627, 0.9912], ["Se", 0.4174, 0.6288, 0.1328], ["W", 0.585, 0.1304, 0.0618], ["Se", 0.2513, 0.7952, 0.9888], ["Se", 0.2495, 0.7946, 0.1321], ["W", 0.7518, 0.4628, 0.0605], ["Se", 0.4196, 0.13, 0.99], ["Se", 0.4156, 0.1284, 0.1324], ["W", 0.916, 0.7945, 0.0599], ["Se", 0.5844, 0.4623, 0.9896], ["Se", 0.5846, 0.4621, 0.1317], ["W", 0.9171, 0.295, 0.0594], ["Se", 0.5841, 0.9645, 0.9904], ["Se", 0.5847, 0.962, 0.132], ["Lu", 0.444, 0.0225, 0.3242], ["O", 0.0469, 0.1266, 0.3542], ["O", 0.3747, 0.6614, 0.6685], ["O", 0.7075, 0.7468, 0.8084], ["Lu", 0.9708, 0.5474, 0.7871], ["O", 0.2629, 0.8195, 0.6332], ["Lu", 0.2518, 0.6178, 0.5863], ["O", 0.236, 0.8711, 0.2989], ["O", 0.4991, 0.9145, 0.3804], ["Lu", 0.6562, 0.1068, 0.6338], ["O", 0.0688, 0.4042, 0.3563], ["Lu", 0.1067, 0.0936, 0.7073], ["O", 0.3381, 0.2848, 0.5255], ["O", 0.1874, 0.5231, 0.2474], ["O", 0.9135, 0.8051, 0.48], ["Lu", 0.9411, 0.9769, 0.4303], ["O", 0.1795, 0.6435, 0.7535], ["O", 0.2593, 0.5097, 0.4432], ["Lu", 0.9337, 0.4612, 0.5681], ["O", 0.5188, 0.1974, 0.4768], ["Lu", 0.1357, 0.9877, 0.321], ["Lu", 0.6883, 0.2247, 0.7625], ["O", 0.5116, 0.1517, 0.8317], ["O", 0.5046, 0.8031, 0.7791], ["O", 0.2347, 0.736, 0.5152], ["O", 0.653, 0.2025, 0.37], ["O", 0.5769, 0.6013, 0.31], ["Lu", 0.5866, 0.7792, 0.3562], ["Lu", 0.3707, 0.9425, 0.5545], ["Lu", 0.0923, 0.7934, 0.4671], ["Lu", 0.6699, 0.0656, 0.4317], ["Lu", 0.5466, 0.6399, 0.6411], ["O", 0.5538, 0.0367, 0.7184], ["O", 0.2834, 0.155, 0.8845], ["O", 0.0091, 0.1527, 0.5994], ["O", 0.722, 0.7816, 0.6883], ["O", 0.3667, 0.6788, 0.3344], ["O", 0.5015, 0.4772, 0.856], ["O", 0.0259, 0.9402, 0.6337], ["O", 0.8163, 0.0701, 0.6861], ["O", 0.5356, 0.705, 0.4432], ["O", 0.8966, 0.6458, 0.7262], ["O", 0.4921, 0.1244, 0.6019], ["Lu", 0.7573, 0.4808, 0.6629], ["O", 0.2984, 0.5313, 0.8212], ["Lu", 0.4293, 0.3145, 0.6998], ["O", 0.8208, 0.5853, 0.8341], ["O", 0.7316, 0.4122, 0.5725], ["Lu", 0.795, 0.6327, 0.5329], ["O", 0.0714, 0.1018, 0.2501], ["Lu", 0.8656, 0.0143, 0.2978], ["O", 0.7677, 0.9686, 0.3802], ["O", 0.3593, 0.1455, 0.3469], ["O", 0.6229, 0.3707, 0.7406], ["Lu", 0.0482, 0.482, 0.4405], ["O", 0.6871, 0.4684, 0.3739], ["O", 0.083, 0.4332, 0.5266], ["Lu", 0.2519, 0.6894, 0.8426], ["O", 0.4453, 0.7906, 0.8911], ["Lu", 0.1838, 0.3178, 0.3965], ["Lu", 0.772, 0.3095, 0.2995], ["O", 0.0698, 0.8707, 0.8578], ["Lu", 0.6117, 0.8251, 0.5229], ["O", 0.6475, 0.4056, 0.2653], ["O", 0.2277, 0.9883, 0.5191], ["O", 0.1501, 0.6868, 0.403], ["Lu", 0.9466, 0.2091, 0.5191], ["Lu", 0.2501, 0.506, 0.7282], ["O", 0.3808, 0.3495, 0.4138], ["Lu", 0.7159, 0.9144, 0.751], ["O", 0.6163, 0.9132, 0.6053], ["Lu", 0.8287, 0.9314, 0.6225], ["O", 0.432, 0.618, 0.5583], ["Lu", 0.5066, 0.6707, 0.8459], ["O", 0.0612, 0.6289, 0.8658], ["O", 0.2982, 0.3788, 0.305], ["O", 0.0902, 0.4851, 0.6426], ["O", 0.5871, 0.1229, 0.2569], ["O", 0.7974, 0.0039, 0.4935], ["O", 0.7312, 0.0709, 0.8141], ["O", 0.8931, 0.3424, 0.792], ["O", 0.0917, 0.1646, 0.4722], ["O", 0.4459, 0.4945, 0.7324], ["O", 0.5616, 0.4548, 0.6342], ["Lu", 0.528, 0.9656, 0.8407], ["Lu", 0.7897, 0.6168, 0.3121], ["Lu", 0.5215, 0.3036, 0.5593], ["O", 0.3322, 0.8877, 0.8034], ["Lu", 0.0881, 0.3199, 0.2771], ["Lu", 0.704, 0.3683, 0.4456], ["Lu", 0.4303, 0.4952, 0.4841], ["O", 0.5015, 0.9213, 0.4928], ["O", 0.8744, 0.2035, 0.2735], ["O", 0.7142, 0.7429, 0.5744], ["Lu", 0.2574, 0.02, 0.8133], ["O", 0.9277, 0.6363, 0.6069], ["Lu", 0.4815, 0.3732, 0.335], ["O", 0.9219, 0.5569, 0.4839], ["Lu", 0.9625, 0.2743, 0.6604], ["Lu", 0.6349, 0.5342, 0.7893], ["O", 0.9086, 0.8403, 0.3206], ["Lu", 0.3883, 0.5744, 0.2687], ["Lu", 0.1485, 0.6463, 0.3117], ["O", 0.0973, 0.2529, 0.8687], ["O", 0.926, 0.539, 0.3017], ["O", 0.9373, 0.0031, 0.7739], ["Lu", 0.3537, 0.7357, 0.4351], ["Lu", 0.3758, 0.8329, 0.7136], ["O", 0.8465, 0.2823, 0.4562], ["Lu", 0.1667, 0.1192, 0.5677], ["O", 0.614, 0.4827, 0.494], ["O", 0.8363, 0.2416, 0.5838], ["O", 0.6512, 0.8751, 0.2678], ["O", 0.1352, 0.9602, 0.4103], ["Lu", 0.9555, 0.1957, 0.8075], ["O", 0.7883, 0.313, 0.6819], ["O", 0.2691, 0.1959, 0.6455], ["O", 0.099, 0.2867, 0.7317], ["Lu", 0.2903, 0.3301, 0.8372], ["Lu", 0.3205, 0.1479, 0.4473], ["O", 0.2839, 0.1974, 0.7672], ["O", 0.1197, 0.9199, 0.7405], ["Lu", 0.0653, 0.7879, 0.6632], ["Lu", 0.9236, 0.812, 0.7901], ["H", 0.5645, 0.1252, 0.2175], ["H", 0.0773, 0.0826, 0.2105], ["H", 0.625, 0.9384, 0.2535], ["H", 0.6244, 0.3984, 0.2254], ["H", 0.1963, 0.118, 0.9029], ["H", 0.0693, 0.7866, 0.8693], ["H", 0.5157, 0.2145, 0.8603], ["H", 0.8452, 0.5877, 0.8737]]}, "definitions": "The barrier for holes is the channel's valence edge less the insulator's, and that for electrons is the insulator's conduction edge less the channel's. By our own rule, the glass's valence edge passes over one filled level for every 20 anions, which in oxides usually puts it 0.2 to 0.7 eV under the highest, and with nitrogen can put it further. Its conduction edge passes over up to as many empty levels that are spread over fewer than ten atoms.", "run_times": ["r²SCAN and HSE06 on the channel in our DFT code, 2 runs (3 to 12 atoms): 24 to 45 s each on 16 vCPUs (AMD EPYC, Intel Xeon).", "melt, quench and vibrations of the glass with PET-MAD, 6 runs (100 atoms): 776 to 1,995 s each on 4 vCPUs (AMD EPYC, Intel Xeon).", "r²SCAN relaxation of the glass in our DFT code, 6 runs (100 atoms): 135 to 831 s each on 16 vCPUs (AMD EPYC).", "levels of the glass in our DFT code, once with HSE06 and twice with dielectric-dependent PBE0, 6 runs (100 atoms): 531 to 915 s each on 16 vCPUs (AMD EPYC, Intel Xeon).", "melt and quench of the film with PET-MAD, 16 runs (132 atoms): 751 to 2,851 s each on 4 vCPUs (AMD EPYC, Intel Xeon).", "relaxation of the sheet on the film with PET-MAD and D3, 16 runs (168 atoms): 379 to 707 s each on 4 vCPUs (AMD EPYC).", "r²SCAN+rVV10 relaxation of the stack in our DFT code, 16 runs (168 atoms): 121 to 255 s each on 16 vCPUs (AMD EPYC, Intel Xeon)."]}